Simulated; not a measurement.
{"formula": "BaTi5O11", "space_group": "P2_1/c", "property": "doping limits", "method": {"name": "r²SCAN supercells of the charged native defects, at one k-point, corrected for their size, and set against HSE06's band edges, with the energies of some that come near setting a limit from a larger supercell of 272 atoms", "program": "VASP 6.6.1, with our DFT code for the band edges and the permittivity, and pydefect 0.10.1 for the correction", "known_error": "Where two crystals' limits differed by 0.75 eV or more, the one with the lower value had reached the higher measured carrier density in 26 of 26 p-type pairs, mostly against three oxides, and 36 of 47 n-type ones, and in wide gaps the limits can be too hopeful by 0.7 eV or more."}, "notes": ["The limits are from vacancies of Ba, Ti and O; interstitial Ba, Ti and O; the antisites O on Ba, O on Ti, Ba on O, Ti on O and Ti on Ba. Of the sites of Ti and O, only three each were calculated. Net charges are in brackets, with any spin. With its electrons paired, each is taken at its usual charges, or, if it has none, at growing charges of both signs, up to one that is too great for it, and beyond 4 only as far as its ions' full charges lead. Unpaired electrons are tried where one of those states has a level for them. A listed state needn't be the defect's stable one anywhere in the gap, and at a high charge may include carriers that the host traps beside it. The supercell has 136 atoms, and its images lie 9.9 Å apart. There, at one mean-value k-point, away from Γ, VASP relaxed 189 defect structures with PBEsol, and then, with r²SCAN, each defect's best at each charge that it held. A relaxation stops, often at its first step in the second functional, once it is predicted to gain under 4 meV more in the first or 8 meV in the second, and that gain is counted. One that runs out of steps may have up to 50 meV left. The size correction (after Kumagai and Oba) uses a static permittivity of 41 to 60 by axis.", "A limit is the Fermi level at which the first of these native defects costs nothing, and says nothing of whether a dopant dissolves or is shallow.", "The remaining notes are on the crystal's structure and ground state.", "In a wide-gap oxide of Ti, V, Nb, Ta, Mo or W, the gap in r²SCAN is typically 0 to 15% below the measured edge of absorption, by our tests."], "caution": "Some of these results are doubtful; see the notes after them.", "values": {"host_band_gap_eV": 4.29, "p_type_limit_above_valence_band_eV": 2.11, "n_type_limit_below_conduction_band_eV": -0.02, "growth_for_these_limits": "the best for each doping", "are_only_lower_bounds": true}, "structure": {"cell": {"a": 7.545, "b": 14.091, "c": 9.939, "beta": 130.28}, "sites": [["Ba", "4e", 0.0344, 0.0823, 0.2346], ["Ti", "4e", 0.0239, 0.661, 0.6559], ["Ti", "4e", 0.2395, 0.1758, 0.6894], ["Ti", "4e", 0.295, 0.6611, 0.0512], ["Ti", "4e", 0.4764, 0.5095, 0.7314], ["Ti", "4e", 0.4906, 0.1743, 0.07], ["O", "4e", 0.0195, 0.6037, 0.84], ["O", "4e", 0.0123, 0.7477, 0.0063], ["O", "4e", 0.2114, 0.5716, 0.6713], ["O", "4e", 0.2346, 0.2394, 0.8709], ["O", "4e", 0.2474, 0.0871, 0.0254], ["O", "4e", 0.2666, 0.7412, 0.8749], ["O", "4e", 0.2809, 0.0833, 0.5835], ["O", "4e", 0.2991, 0.5909, 0.2281], ["O", "4e", 0.4799, 0.2412, 0.2428], ["O", "4e", 0.4988, 0.0979, 0.9119], ["O", "4e", 0.5063, 0.5745, 0.1065]], "relaxed_in": "r²SCAN", "starting_structure": "a measured one from the Crystallography Open Database"}, "ground_state": {"method": "r²SCAN", "program": "our DFT code", "energy_above_hull_meV_per_atom": 1, "magnetic_order": "none"}, "notes_on_the_results": {"notes": ["Aligned by the mean electrostatic potential, HSE06's valence-band top lies 0.66 eV below r²SCAN's, and its conduction-band bottom 0.51 eV above r²SCAN's, whose gap is 3.12 eV with the supercell's settings. HSE06 can make a gap this wide too narrow, and both limits too hopeful. In our tests the limits were up to 0.7 eV too hopeful in main-group oxides and nitrides, and the gaps fell shortest in salts, while those of titanates and a tantalate were about right. The chemical potentials are bounded by the crystal's competing phases, calculated in our DFT code with r²SCAN at 0 K, and by O₂ at 1000 K and 1 bar, with free energies from CODATA and the NIST-JANAF tables. Any lower form of its own formula is ignored. These energies put the crystal 1 meV per atom above its competing phases of other formulas, which is within the functional's error, so it is taken as level with them, which narrows the chemical potentials' range or fixes them.", "With r²SCAN, VASP also relaxed the defects that come within 0.2 eV of setting a limit in a larger supercell, of 272 atoms whose images lie 15.3 Å apart, and corrected them likewise. That changed their energies by −0.10 eV for interstitial Ti (4+), +0.01 eV for Ti on O (6+) and +0.13 eV for the Ti vacancy (4−). The results include those changes, while the structures and the other defects' energies are the first cell's. The first cell alone gave a p-type limit of 2.09 eV and an n-type limit of 0.01 eV. In our tests, doubling the cell once more moved such defects' pinning levels by 0.03 eV on average, either way, and by 0.16 at most.", "p-type limit: 2.11 eV, counted from the valence-band top into the gap. With the Fermi level there, interstitial Ti (4+) costs nothing. This is with chemical potentials, counted from the elements at 0 K, of −6.31 eV for Ba, −7.78 eV for Ti and −1.10 eV for O, in equilibrium with O₂ gas at 1000 K and 1 bar, solid TiO₂ from the Materials Project and solid Ba₂Ti₉O₂₀ from the Materials Project.", "In that growth, with the Fermi level at the valence-band top, the formation energies, in the order in which the donors would pin it, are −8.44 eV for interstitial Ti (4+), −11.56 eV for Ti on O (6+), −3.44 eV for Ti on Ba (2+), −5.04 eV for interstitial Ti (3+, spin 1/2), −8.38 eV for Ti on O (5+, spin 1/2), −2.72 eV for the O vacancy (2+), −4.30 eV for Ti on O (4+, spin 1), −2.99 eV for Ba on O (5+, spin 1/2), −2.24 eV for Ba on O (4+), −0.43 eV for interstitial Ba (3+, spin 1/2), −0.16 eV for Ti on O (3+, spin 1/2), 0.18 eV for Ti on Ba (+, spin 1/2), 1.82 eV for O on Ti (4+, spin 1), 1.36 eV for interstitial Ba (2+), 2.58 eV for O on Ti (3+, spin 1/2), 3.00 eV for O on Ba (2+), 3.81 eV for O on Ti (2+), 4.47 eV for Ti on O (2+) and 3.76 eV for O on Ba (+, spin 1/2). Interstitial Ti (4+) has 6 O at 1.93 to 2.11 Å.", "n-type limit: −0.02 eV, counted from the conduction-band bottom into the gap, and so inside the band. Only with the Fermi level there would the Ti vacancy (4−) cost nothing. In a gap this wide, the error in that edge leaves it open whether n-type doping is hindered. This is with chemical potentials, counted from the elements at 0 K, of −3.65 eV for Ba, −2.45 eV for Ti and −3.76 eV for O, in equilibrium with solid TiO₂ from the Materials Project, solid Ba₂Ti₉O₂₀ from the Materials Project and solid Ba₃Ti₂₀O₄₀ from the Materials Project.", "In that growth, with the Fermi level at the conduction-band bottom, the formation energies, in the order in which the acceptors would pin it, are 0.08 eV for the Ti vacancy (4−), 0.67 eV for the Ba vacancy (2−), 2.00 eV for O on Ba (4−), 1.64 eV for interstitial O (2−), 2.90 eV for the Ti vacancy (3−, spin 1/2), 5.19 eV for O on Ti (4−), 4.62 eV for O on Ba (3−, spin 1/2), 7.04 eV for O on Ti (3−, spin 1/2), 5.69 eV for O on Ba (2−), 3.69 eV for interstitial O (−, spin 1/2), 9.60 eV for O on Ti (2−), 8.46 eV for O on Ba (−, spin 1/2) and 11.57 eV for O on Ti (−, spin 1/2). Around the Ti vacancy (4−), its 6 nearest O (at first 1.88 to 2.01 Å away) move about 0.15 Å outwards.", "O on Ba (4+) and O on Ba (3+) are left out, since each doesn't hold that charge here, and takes electrons from the valence band or from distant atoms. Ba on O (2+), O on Ti (6−), O on Ti (5−), Ba on O (2−), Ba on O (−), Ti on O (2−) and Ti on O (−) are left out, since each doesn't hold that charge here, and gives electrons to the conduction band or to distant atoms. Whether a defect holds a charge was tested only in PBEsol or r²SCAN, so a state that is left out might be held with the Fermi level between r²SCAN's band edge and HSE06's. The n-type limit lies beyond r²SCAN's own band edge, so such a state could pin the Fermi level sooner. One of the runs for O on Ti (4+, spin 1) gave no usable energy, so a cheaper form may have been missed. A hole or an electron in a wide orbital that is made of a band's own states is taken to move with that band's edge from r²SCAN to HSE06. The formation energies above include that change, which is 1.03 eV for Ti on O (2+) and 0.51 eV for Ti on O (4+, spin 1).", "A self-trapped electron in the perfect crystal, which isn't counted here, costs nothing with the Fermi level 0.36 eV below the conduction-band bottom, so by this method it pins the Fermi level there first."]}, "run_times": {"this_property": ["Our DFT code, r²SCAN single point (68 atoms, 12 k-points): 27 s on 4 vCPUs (Intel Xeon 6975P-C).", "Our DFT code, HSE06 single point with band energies (68 atoms, 8 k-points, bands at 4 k-points): 9.8 min on 32 vCPUs (Intel Xeon).", "Our DFT code, r²SCAN single point with band energies (68 atoms, 24 k-points, bands at 4 k-points): 56 s on 4 vCPUs (AMD EPYC 9R45).", "Our DFT code, r²SCAN DFPT Γ-point phonons, permittivity and Born charges with their ground state (68 atoms, 12 k-points, further k-points of its own for the field's response): 8.8 min on 16 vCPUs (AMD EPYC).", "pydefect, finite-size charge corrections, 225 runs: 2 to 5 s each on 4 vCPUs, summing to 10 min.", "Its runs, timed or not, include those on the perfect crystal, and any on an element, but not those behind its hull of competing phases."]}}